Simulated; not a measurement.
{"formula": "ZnIn2Te2S2", "space_group": "P1", "property": "dielectric response", "method": {"name": "r²SCAN perturbation theory for the field, and r²SCAN+rVV10 finite displacements for the vibrations, at 0 K", "program": "dft", "known_error": "In our tests against measurements, in r²SCAN, electronic permittivities of main-group and closed-shell compounds were typically 4% too high (65 crystals), and static ones under 20 were 4% off (85, mostly measured at room temperature)."}, "notes": ["In our tests on crystals that have gaps under 1.5 eV and no Pb or Bi, the electronic permittivity was up to 40% off.", "The indices and the reflectance, at normal incidence, hold well below the gap and above the vibrations, and the polarisability is by Clausius and Mossotti's relation. A single permittivity is a mean over directions, and the single index and the reflectance follow from the mean electronic permittivity. The principal indices are listed lowest first, and the birefringence is their spread.", "Tensors have x along a and y in the plane of a and b, and a Born tensor is that of the atom at its site's listed position, with a row for each direction of the field. An element's sites are numbered in the structure's order.", "The listed frequencies are harmonic, at Γ and transverse, with each degenerate set given once. Stability away from Γ wasn't calculated.", "The static permittivity is for a cell that keeps its shape, so it leaves out any part from a piezoelectric strain.", "The values leave out spin–orbit coupling.", "The remaining notes are on the crystal's structure and ground state.", "The gap in r²SCAN+rVV10 is typically 20 to 30% too narrow, by our tests."], "caution": "Some of these results are doubtful; see the notes after them.", "structure": {"cell": {"a": 5.654, "b": 5.936, "c": 7.127, "alpha": 67.29, "beta": 66.62, "gamma": 89.88}, "sites": [["Zn", "1a", 0, 0, 0], ["In", "1a", 0.2737, 0.7733, 0.5093], ["In", "1a", 0.4928, 0.5381, 0.0169], ["Te", "1a", 0.063, 0.1518, 0.2833], ["Te", "1a", 0.8631, 0.3711, 0.7302], ["S", "1a", 0.3731, 0.9038, 0.7688], ["S", "1a", 0.6528, 0.6617, 0.2485]], "relaxed_in": "r²SCAN+rVV10", "starting_structure": "a calculated one from the Open Quantum Materials Database"}, "values": {"static_permittivity": 10.7, "electronic_permittivity": 7.28, "ionic_permittivity": 3.45, "refractive_index": 2.7, "principal_refractive_indices": [2.612, 2.682, 2.797], "birefringence": 0.185, "reflectance_below_the_gap": 0.211, "electronic_polarisability_Å3_per_formula_unit": 32.2, "static_permittivity_tensor": [[9.96, 0.02, -0.15], [0.02, 10.7, -0.2], [-0.15, -0.2, 11.5]], "electronic_permittivity_tensor": [[6.84, 0.07, -0.03], [0.07, 7.46, 0.32], [-0.03, 0.32, 7.55]], "born_charges_e": [{"site": "Zn", "mean": 2.08, "tensor": [[2.04, 0.35, 0], [-0.36, 2.24, 0], [0.18, 0.04, 1.96]]}, {"site": "In1", "mean": 2.85, "tensor": [[2.65, 0.19, 0.01], [-0.21, 2.57, 0.04], [-0.05, -0.19, 3.34]]}, {"site": "In2", "mean": 2.82, "tensor": [[2.81, -0.51, -0.06], [0.53, 2.96, -0.03], [-0.2, -0.03, 2.69]]}, {"site": "Te1", "mean": -1.55, "tensor": [[-1.38, -0.45, -0.15], [-0.42, -1.64, 0.31], [-0.24, 0.33, -1.62]]}, {"site": "Te2", "mean": -1.43, "tensor": [[-1.49, 0.43, 0.24], [0.45, -1.34, 0.59], [0.36, 0.62, -1.45]]}, {"site": "S1", "mean": -2.38, "tensor": [[-2.39, 0.37, -0.62], [0.48, -2.3, -0.32], [-0.37, -0.26, -2.47]]}, {"site": "S2", "mean": -2.4, "tensor": [[-2.25, -0.37, 0.58], [-0.47, -2.49, -0.6], [0.33, -0.51, -2.46]]}], "infrared_active_frequencies_cm-1": [62, 64, 74, 83, 86, 111, 142, 156, 164, 167, 170, 178, 211, 234, 285, 293, 299, 305], "permittivity_that_each_adds": [0.05, 0.08, 0.06, 0.0, 0.08, 0.52, 0.03, 0.3, 0.03, 0.32, 0.35, 0.15, 0.11, 0.19, 0.49, 0.37, 0.28, 0.05], "other_optical_frequencies_cm-1": [], "highest_polar_longitudinal_frequency_cm-1": 327}, "ground_state": {"method": "r²SCAN+rVV10", "program": "dft", "energy_above_hull_meV_per_atom": 46, "magnetic_order": "none"}, "notes_on_the_results": {"notes": ["The least direct gap is only 1.38 eV in r²SCAN+rVV10, whose gaps are usually too narrow, so the electronic permittivity and the figures that grow with it may be too large. In our tests r²SCAN's ε∞ was 7% above measurement in GaAs, but 29% in Cu₂O, whose band edge has d states.", "Of the 3.45 that the ions add to the mean permittivity, 0.52 comes from the vibration at 111 cm⁻¹ (kinetic energy 48% In, 32% S and 14% Zn), 0.49 from that at 285 cm⁻¹ (86% S) and 0.37 from that at 293 cm⁻¹ (85% S). The polar vibrations' mean frequency, weighted by what each adds and taken over inverse squares, is 152 cm⁻¹. That leaves out those under 64 cm⁻¹, which together add only 0.05.", "The lowest optical vibration's kinetic energy is 49% Te and 39% In, and the highest one's 89% S."]}, "run_times": {"this_property": ["r²SCAN+rVV10 finite-difference Γ-point phonons with their ground state (7 atoms, 150 k-points): 4.3 min on 16 vCPUs (Intel Xeon).", "r²SCAN DFPT permittivity and Born charges with their ground state (7 atoms, 150 k-points, 378-point k-mesh for the density and further k-points of its own for the field's response): 1.9 min on 16 vCPUs (AMD EPYC).", "Together these used 98 vCPU-minutes."]}}